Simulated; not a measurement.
{"material": "amorphous Ge₂Y₂O₇ on Si", "family": "amorphous insulators on silicon, germanium and other cubic channels", "design": {"channel": "Si", "host": "Ge", "guest": "Y", "share": 0.5, "nitrogen": 0}, "what": "one periodic stack of amorphous Ge₂Y₂O₇ and Si(001), with two interfaces", "formula": "Y22Ge22O93Si88", "method": "A stack is periodic, with two abrupt interfaces on Si(001), and has no native oxide, interlayer, hydrogen or fixed charge. The insulator has just enough extra anions to take the electrons of the faces' cut bonds. The insulator was melted and quenched between the faces by the learned potential PET-MAD, with every mass set to 25 u, under restraints that keep the channel whole, its back bonds free of anions, the anions apart and the film unpolarised. Then r²SCAN relaxed it for up to about eight steps at one k-point, with the channel's inner planes held, and lined up the two sides by the potentials at their atoms. The insulator's edges are medians over 6 cells of the glass alone, which PET-MAD quenched and r²SCAN relaxed. They are from PBE0 with 1/ε∞ of exact exchange, in one snapshot of PET-MAD's zero-point and 300 K vibrations. The channel's edges are HSE06's at r²SCAN's lattice, with the valence edge raised as spin–orbit coupling raises r²SCAN's. The code is our DFT code, but for the channel's lattice and spin–orbit shift and the glass's ε∞, which are VASP's.", "check_against_measurements": {"summary": "This method failed its check, against internal photoemission from one group on 12 channels and photoemission from seven groups on silicon. Between channels, a change in the insulator's conduction edge over the channel's valence edge was 0.68 eV off (root mean square), where 0.5 was allowed and predicting no change gives 0.70. A change of insulator was 0.69 eV off for electrons, against 0.64, and 0.87 for holes, against 0.92. Without silica, both were about twice as far off as predicting no change. Against internal photoemission, the conduction edges of insulators other than silica lay 0.5 eV too low on silicon, on average, and 0.5 eV too high on germanium. Barriers for holes were 0.7 eV too high on average, and Al₂O₃'s and HfO₂'s on silicon 0.9 to 2.3 eV too high. Nine of the alloy channels weren't compared, SiGe among them. The channel's gap, which the barrier for electrons subtracts, is unchecked, as are the density, the permittivity and the bonds.", "properties": {}}, "caveats": ["The potential feels no long-range field, and it sets where the ions near the interface end up, and so the interface's dipole. Melting eight pairs again in r²SCAN moved their mean barriers by up to 0.7 eV, and the standard errors leave that out.", "A stack has a gap if r²SCAN gives it over 0.3 eV at its one k-point. The others are averaged in, and the mean is unsound if they are the majority.", "By our own rule, a cell is partly crystallised if its cations' strongest Bragg peak is over half a perfect crystal's. Glassy ones have 0.15 to 0.4 of it, and some lie between.", "The hybrid's gaps of these glasses can miss those of real films by about 2 eV either way. Silica's is 9.9 eV against a measured 8.9 (Afanas'ev and Stesmans, 2000)."], "against_photoemission": "This very pair wasn't compared. In the check's Y₂O₃ on Si, the insulator's conduction edge over the channel's valence edge is 0.13 eV below the median of 2 series of measurements (whose values span 0.4 eV), and the barrier for holes is 0.14 eV below the median of 2 series of measurements (whose values span 0.8 eV). This design may miss by another amount.", "this_stack": {"electron_barrier_ev": 0.711, "hole_barrier_ev": 4.206, "r2scan_gap_at_one_k_point_ev": 0.444}, "mean_of_all_stacks": {"electron_barrier_ev": null, "hole_barrier_ev": null, "percent_with_a_gap": 40.0}, "partly_crystallised": false, "strongest_bragg_peak_of_the_cations": 0.216, "mean_atom_of_the_channel_faces": {"bonds_to_insulator_anions": 2.125, "bonds_to_insulator_cations": 0.0, "bonds_along_the_face": 0.0, "share_with_under_four_bonds": 0.0}, "largest_force_left_ev_angstrom": 0.171, "quench_ps": 13.8, "structure_from_learned_potential": {"lattice_angstrom": [[10.88, 0.0, 0.0], [0.0, 10.88, 0.0], [0.0, 0.0, 32.815]], "sites_fractional": [["Si", 0.9915, 0.9743, 0.416], ["Si", 0.2714, 0.2685, 0.4153], ["Si", 0.0009, 0.5143, 0.4181], ["Si", 0.3307, 0.7616, 0.4383], ["Si", 0.4936, 0.0188, 0.4183], ["Si", 0.7304, 0.225, 0.4126], ["Si", 0.4874, 0.4675, 0.4137], ["Si", 0.7698, 0.7699, 0.4173], ["Si", 0.1227, 0.3789, 0.3767], ["Si", 0.3736, 0.1285, 0.3708], ["Si", 0.1302, 0.8687, 0.3731], ["Si", 0.3756, 0.6305, 0.3792], ["Si", 0.6252, 0.3671, 0.3695], ["Si", 0.8841, 0.1223, 0.3748], ["Si", 0.6204, 0.8795, 0.3776], ["Si", 0.877, 0.6309, 0.3729], ["Si", 0.0034, 0.2519, 0.3332], ["Si", 0.2475, 0.999, 0.3319], ["Si", 0.0025, 0.7525, 0.3312], ["Si", 0.2487, 0.5053, 0.3347], ["Si", 0.4986, 0.2475, 0.329], ["Si", 0.7502, 0.9989, 0.3337], ["Si", 0.5009, 0.7506, 0.3345], ["Si", 0.7513, 0.502, 0.3321], ["Si", 0.125, 0.125, 0.2901], ["Si", 0.375, 0.375, 0.2901], ["Si", 0.125, 0.625, 0.2901], ["Si", 0.375, 0.875, 0.2901], ["Si", 0.625, 0.125, 0.2901], ["Si", 0.875, 0.375, 0.2901], ["Si", 0.625, 0.625, 0.2901], ["Si", 0.875, 0.875, 0.2901], ["Si", 0.0, 0.0, 0.2487], ["Si", 0.25, 0.25, 0.2487], ["Si", 0.0, 0.5, 0.2487], ["Si", 0.25, 0.75, 0.2487], ["Si", 0.5, 0.0, 0.2487], ["Si", 0.75, 0.25, 0.2487], ["Si", 0.5, 0.5, 0.2487], ["Si", 0.75, 0.75, 0.2487], ["Si", 0.125, 0.375, 0.2072], ["Si", 0.375, 0.125, 0.2072], ["Si", 0.125, 0.875, 0.2072], ["Si", 0.375, 0.625, 0.2072], ["Si", 0.625, 0.375, 0.2072], ["Si", 0.875, 0.125, 0.2072], ["Si", 0.625, 0.875, 0.2072], ["Si", 0.875, 0.625, 0.2072], ["Si", 0.0, 0.25, 0.1658], ["Si", 0.25, 0.0, 0.1658], ["Si", 0.0, 0.75, 0.1658], ["Si", 0.25, 0.5, 0.1658], ["Si", 0.5, 0.25, 0.1658], ["Si", 0.75, 0.0, 0.1658], ["Si", 0.5, 0.75, 0.1658], ["Si", 0.75, 0.5, 0.1658], ["Si", 0.125, 0.125, 0.1243], ["Si", 0.375, 0.375, 0.1243], ["Si", 0.125, 0.625, 0.1243], ["Si", 0.375, 0.875, 0.1243], ["Si", 0.625, 0.125, 0.1243], ["Si", 0.875, 0.375, 0.1243], ["Si", 0.625, 0.625, 0.1243], ["Si", 0.875, 0.875, 0.1243], ["Si", 0.003, 0.9989, 0.0808], ["Si", 0.2499, 0.2509, 0.0806], ["Si", 0.0046, 0.4905, 0.0833], ["Si", 0.2511, 0.7554, 0.0805], ["Si", 0.4987, 0.9984, 0.0818], ["Si", 0.7512, 0.2548, 0.0821], ["Si", 0.4994, 0.4996, 0.0814], ["Si", 0.7529, 0.7498, 0.0843], ["Si", 0.1251, 0.374, 0.0362], ["Si", 0.3757, 0.125, 0.0391], ["Si", 0.129, 0.88, 0.0352], ["Si", 0.3831, 0.6329, 0.0391], ["Si", 0.6288, 0.3795, 0.0391], ["Si", 0.8793, 0.1314, 0.041], ["Si", 0.6344, 0.8768, 0.0425], ["Si", 0.876, 0.6168, 0.0463], ["Si", 0.0162, 0.2256, 0.9931], ["Si", 0.2425, 0.0268, 0.9904], ["Si", 0.0092, 0.7216, 0.0036], ["Si", 0.2303, 0.5329, 0.9998], ["Si", 0.5239, 0.2302, 0.9994], ["Si", 0.7359, 0.0256, 0.0011], ["Si", 0.5369, 0.7382, 0.9981], ["Si", 0.7418, 0.5249, 0.9979], ["O", 0.0197, 0.4493, 0.7014], ["O", 0.2667, 0.4193, 0.6585], ["O", 0.3064, 0.1328, 0.6522], ["O", 0.5058, 0.0599, 0.7792], ["Ge", 0.7565, 0.0751, 0.8785], ["O", 0.7647, 0.4877, 0.6923], ["Y", 0.7401, 0.5169, 0.4833], ["O", 0.9662, 0.2444, 0.9462], ["O", 0.4743, 0.2793, 0.9563], ["O", 0.2997, 0.0106, 0.9446], ["Ge", 0.9808, 0.2241, 0.8078], ["O", 0.1936, 0.6031, 0.5215], ["O", 0.706, 0.7117, 0.8845], ["O", 0.3805, 0.3681, 0.4285], ["Ge", 0.3331, 0.5526, 0.9103], ["Y", 0.9282, 0.0563, 0.7076], ["Y", 0.6645, 0.1384, 0.6592], ["O", 0.1583, 0.6925, 0.722], ["Y", 0.8442, 0.837, 0.9193], ["O", 0.5353, 0.5773, 0.6823], ["O", 0.8022, 0.9828, 0.9606], ["O", 0.622, 0.1188, 0.9893], ["Ge", 0.4967, 0.0391, 0.5684], ["O", 0.721, 0.0696, 0.7224], ["O", 0.8633, 0.2763, 0.8397], ["Ge", 0.0477, 0.9215, 0.5982], ["O", 0.0609, 0.0212, 0.6415], ["Ge", 0.1798, 0.848, 0.733], ["O", 0.3137, 0.2858, 0.8154], ["O", 0.4718, 0.9047, 0.6003], ["O", 0.5198, 0.4545, 0.6038], ["O", 0.7127, 0.7345, 0.6495], ["Ge", 0.1239, 0.8012, 0.8953], ["O", 0.841, 0.2414, 0.6767], ["O", 0.9862, 0.728, 0.8803], ["O", 0.9382, 0.1082, 0.7739], ["O", 0.5749, 0.4979, 0.4513], ["O", 0.2918, 0.1284, 0.74], ["O", 0.8608, 0.347, 0.7578], ["O", 0.411, 0.47, 0.528], ["O", 0.976, 0.7338, 0.5046], ["Ge", 0.1099, 0.6823, 0.4842], ["Y", 0.0117, 0.9366, 0.8095], ["O", 0.646, 0.5964, 0.5503], ["O", 0.0996, 0.1193, 0.8314], ["Y", 0.2936, 0.0874, 0.8037], ["O", 0.2723, 0.9023, 0.6924], ["O", 0.1114, 0.6002, 0.4384], ["O", 0.4648, 0.1148, 0.8604], ["O", 0.0481, 0.9306, 0.7417], ["Ge", 0.1653, 0.3652, 0.6963], ["O", 0.4906, 0.8169, 0.9599], ["Ge", 0.1385, 0.1716, 0.632], ["O", 0.5795, 0.3035, 0.8196], ["O", 0.18, 0.8956, 0.8555], ["O", 0.1131, 0.3187, 0.8826], ["O", 0.2176, 0.1965, 0.4539], ["Y", 0.8983, 0.9065, 0.5017], ["Y", 0.0809, 0.1083, 0.9067], ["O", 0.078, 0.3514, 0.7986], ["O", 0.1, 0.2185, 0.6875], ["O", 0.6288, 0.8382, 0.7559], ["O", 0.3719, 0.7114, 0.6409], ["Y", 0.6381, 0.8242, 0.8298], ["Y", 0.5216, 0.2991, 0.8951], ["Ge", 0.3372, 0.0502, 0.6974], ["Ge", 0.9229, 0.676, 0.829], ["Ge", 0.5714, 0.145, 0.8202], ["O", 0.4491, 0.0845, 0.4625], ["O", 0.4854, 0.6029, 0.9144], ["O", 0.2438, 0.4407, 0.7363], ["Ge", 0.6094, 0.5873, 0.8803], ["O", 0.7419, 0.7146, 0.4617], ["O", 0.8864, 0.5289, 0.8474], ["O", 0.3843, 0.8997, 0.4326], ["O", 0.1955, 0.8598, 0.5873], ["O", 0.2566, 0.89, 0.7786], ["Ge", 0.5579, 0.4624, 0.5514], ["O", 0.8437, 0.8184, 0.8214], ["O", 0.2812, 0.4881, 0.9552], ["O", 0.2477, 0.6861, 0.8937], ["O", 0.5318, 0.1547, 0.606], ["O", 0.3803, 0.6368, 0.7656], ["O", 0.2237, 0.5238, 0.8197], ["Ge", 0.339, 0.8083, 0.6001], ["Ge", 0.875, 0.37, 0.706], ["Ge", 0.6061, 0.4449, 0.7011], ["O", 0.8718, 0.8828, 0.4293], ["O", 0.356, 0.43, 0.876], ["O", 0.066, 0.7165, 0.804], ["Y", 0.4229, 0.4593, 0.7945], ["O", 0.6705, 0.4395, 0.8843], ["Y", 0.264, 0.0295, 0.4834], ["O", 0.6245, 0.0394, 0.5355], ["O", 0.4013, 0.7069, 0.5618], ["O", 0.8067, 0.465, 0.9591], ["O", 0.7894, 0.9995, 0.6394], ["Y", 0.7529, 0.698, 0.7229], ["O", 0.8669, 0.8436, 0.6991], ["O", 0.1241, 0.6333, 0.9881], ["O", 0.9481, 0.8026, 0.6142], ["O", 0.9089, 0.0236, 0.8785], ["O", 0.5534, 0.3098, 0.6779], ["O", 0.6402, 0.6327, 0.9857], ["O", 0.8584, 0.611, 0.7727], ["Y", 0.5612, 0.6555, 0.6155], ["O", 0.9133, 0.7356, 0.9676], ["Y", 0.5977, 0.1879, 0.491], ["O", 0.7497, 0.2801, 0.4579], ["Y", 0.3338, 0.6078, 0.7012], ["O", 0.7077, 0.0603, 0.8249], ["Ge", 0.1968, 0.3721, 0.8408], ["O", 0.0685, 0.9063, 0.9301], ["O", 0.449, 0.8342, 0.8505], ["O", 0.7112, 0.2104, 0.9009], ["Y", 0.2948, 0.7346, 0.8201], ["Y", 0.7499, 0.4329, 0.8053], ["O", 0.1284, 0.1265, 0.9797], ["O", 0.9983, 0.9811, 0.5526], ["O", 0.0367, 0.0018, 0.4629], ["O", 0.5721, 0.5898, 0.8273], ["Ge", 0.596, 0.9879, 0.7396], ["Ge", 0.353, 0.6169, 0.5198], ["O", 0.632, 0.1122, 0.4241], ["Y", 0.0753, 0.5419, 0.7668], ["O", 0.5015, 0.0197, 0.6957], ["Ge", 0.8272, 0.8465, 0.6468], ["O", 0.6431, 0.3525, 0.5273], ["O", 0.4033, 0.6804, 0.4738], ["O", 0.2084, 0.8056, 0.4677], ["O", 0.3599, 0.0666, 0.5422], ["O", 0.6629, 0.9456, 0.8908], ["Y", 0.4588, 0.9321, 0.9091], ["O", 0.5934, 0.4489, 0.7535], ["Y", 0.8663, 0.3772, 0.9034], ["Y", 0.4098, 0.3046, 0.629], ["O", 0.9113, 0.4768, 0.4544]]}, "structure_after_r2scan": {"lattice_angstrom": [[10.88, 0.0, 0.0], [0.0, 10.88, 0.0], [0.0, 0.0, 32.815]], "sites_fractional": [["Si", 0.9892, 0.972, 0.4183], ["Si", 0.273, 0.268, 0.4147], ["Si", 0.0012, 0.5082, 0.4142], ["Si", 0.3411, 0.7591, 0.4397], ["Si", 0.4949, 0.0188, 0.4192], ["Si", 0.7278, 0.2235, 0.4129], ["Si", 0.4889, 0.4649, 0.4133], ["Si", 0.7686, 0.7633, 0.4177], ["Si", 0.125, 0.3746, 0.3755], ["Si", 0.3767, 0.1286, 0.3716], ["Si", 0.1224, 0.8774, 0.3709], ["Si", 0.3767, 0.6296, 0.379], ["Si", 0.6249, 0.3643, 0.3689], ["Si", 0.8846, 0.1215, 0.3753], ["Si", 0.6205, 0.8772, 0.3793], ["Si", 0.872, 0.6263, 0.3727], ["Si", 0.0033, 0.2502, 0.3329], ["Si", 0.2514, 0.001, 0.332], ["Si", 0.9993, 0.7487, 0.3316], ["Si", 0.2487, 0.5043, 0.3347], ["Si", 0.498, 0.2462, 0.3288], ["Si", 0.7496, 0.997, 0.3345], ["Si", 0.5017, 0.7513, 0.3348], ["Si", 0.7494, 0.4995, 0.3315], ["Si", 0.125, 0.125, 0.2901], ["Si", 0.375, 0.375, 0.2901], ["Si", 0.125, 0.625, 0.2901], ["Si", 0.375, 0.875, 0.2901], ["Si", 0.625, 0.125, 0.2901], ["Si", 0.875, 0.375, 0.2901], ["Si", 0.625, 0.625, 0.2901], ["Si", 0.875, 0.875, 0.2901], ["Si", 0.0, 0.0, 0.2487], ["Si", 0.25, 0.25, 0.2487], ["Si", 0.0, 0.5, 0.2487], ["Si", 0.25, 0.75, 0.2487], ["Si", 0.5, 0.0, 0.2487], ["Si", 0.75, 0.25, 0.2487], ["Si", 0.5, 0.5, 0.2487], ["Si", 0.75, 0.75, 0.2487], ["Si", 0.125, 0.375, 0.2072], ["Si", 0.375, 0.125, 0.2072], ["Si", 0.125, 0.875, 0.2072], ["Si", 0.375, 0.625, 0.2072], ["Si", 0.625, 0.375, 0.2072], ["Si", 0.875, 0.125, 0.2072], ["Si", 0.625, 0.875, 0.2072], ["Si", 0.875, 0.625, 0.2072], ["Si", 0.0, 0.25, 0.1658], ["Si", 0.25, 0.0, 0.1658], ["Si", 0.0, 0.75, 0.1658], ["Si", 0.25, 0.5, 0.1658], ["Si", 0.5, 0.25, 0.1658], ["Si", 0.75, 0.0, 0.1658], ["Si", 0.5, 0.75, 0.1658], ["Si", 0.75, 0.5, 0.1658], ["Si", 0.125, 0.125, 0.1243], ["Si", 0.375, 0.375, 0.1243], ["Si", 0.125, 0.625, 0.1243], ["Si", 0.375, 0.875, 0.1243], ["Si", 0.625, 0.125, 0.1243], ["Si", 0.875, 0.375, 0.1243], ["Si", 0.625, 0.625, 0.1243], ["Si", 0.875, 0.875, 0.1243], ["Si", 0.0028, 0.9982, 0.0812], ["Si", 0.2475, 0.2514, 0.0812], ["Si", 0.002, 0.4929, 0.083], ["Si", 0.251, 0.754, 0.0803], ["Si", 0.4972, 0.9989, 0.0826], ["Si", 0.7502, 0.2556, 0.0826], ["Si", 0.4997, 0.4988, 0.0825], ["Si", 0.7524, 0.751, 0.0847], ["Si", 0.1213, 0.372, 0.0363], ["Si", 0.3714, 0.1246, 0.0404], ["Si", 0.1273, 0.8793, 0.0353], ["Si", 0.382, 0.6265, 0.0397], ["Si", 0.6272, 0.3811, 0.0397], ["Si", 0.8748, 0.1278, 0.0421], ["Si", 0.6312, 0.8766, 0.0434], ["Si", 0.8746, 0.621, 0.0454], ["Si", 0.0079, 0.224, 0.9953], ["Si", 0.2353, 0.0291, 0.9926], ["Si", 0.0127, 0.721, 0.0032], ["Si", 0.2302, 0.5266, 0.0003], ["Si", 0.5195, 0.2304, 0.0027], ["Si", 0.7301, 0.0252, 0.002], ["Si", 0.5324, 0.7364, 0.001], ["Si", 0.7368, 0.5292, 0.9991], ["O", 0.9881, 0.4215, 0.7044], ["O", 0.2335, 0.3979, 0.6585], ["O", 0.2778, 0.1198, 0.6518], ["O", 0.4722, 0.0511, 0.7822], ["Ge", 0.7273, 0.0611, 0.8837], ["O", 0.7356, 0.4609, 0.6968], ["Y", 0.7481, 0.495, 0.4802], ["O", 0.9486, 0.2406, 0.949], ["O", 0.4622, 0.2833, 0.961], ["O", 0.2951, 0.0128, 0.9473], ["Ge", 0.9368, 0.2055, 0.8056], ["O", 0.2054, 0.5737, 0.512], ["O", 0.6846, 0.702, 0.8825], ["O", 0.3822, 0.3671, 0.4293], ["Ge", 0.3153, 0.5516, 0.9085], ["Y", 0.8996, 0.0342, 0.7109], ["Y", 0.6387, 0.1132, 0.6606], ["O", 0.1321, 0.6768, 0.7225], ["Y", 0.8087, 0.8157, 0.9241], ["O", 0.4965, 0.537, 0.6828], ["O", 0.7913, 0.9782, 0.9603], ["O", 0.6193, 0.1221, 0.9904], ["Ge", 0.4685, 0.0288, 0.5693], ["O", 0.6866, 0.0473, 0.7241], ["O", 0.8347, 0.2623, 0.8421], ["Ge", 0.0197, 0.8878, 0.6026], ["O", 0.0325, 0.9987, 0.6426], ["Ge", 0.158, 0.8323, 0.7329], ["O", 0.2838, 0.2574, 0.817], ["O", 0.4435, 0.8941, 0.6007], ["O", 0.5055, 0.4316, 0.6044], ["O", 0.6867, 0.7129, 0.6628], ["Ge", 0.0993, 0.7966, 0.8896], ["O", 0.8131, 0.2149, 0.6799], ["O", 0.9474, 0.7534, 0.8729], ["O", 0.8893, 0.0791, 0.7768], ["O", 0.5789, 0.5037, 0.4496], ["O", 0.2586, 0.1112, 0.7396], ["O", 0.8266, 0.3096, 0.7613], ["O", 0.4288, 0.465, 0.5248], ["O", 0.9875, 0.7083, 0.5047], ["Ge", 0.1168, 0.6655, 0.4798], ["Y", 0.9657, 0.9191, 0.8142], ["O", 0.6382, 0.5968, 0.5629], ["O", 0.0605, 0.1047, 0.8301], ["Y", 0.2524, 0.0566, 0.8021], ["O", 0.2304, 0.8915, 0.6888], ["O", 0.1096, 0.6023, 0.4312], ["O", 0.4379, 0.0993, 0.8665], ["O", 0.04, 0.9269, 0.7495], ["Ge", 0.1342, 0.3409, 0.6965], ["O", 0.4752, 0.8162, 0.9646], ["Ge", 0.1086, 0.1479, 0.6317], ["O", 0.551, 0.2864, 0.8244], ["O", 0.1558, 0.8799, 0.8464], ["O", 0.0921, 0.3029, 0.8826], ["O", 0.2151, 0.1934, 0.4523], ["Y", 0.8894, 0.8681, 0.5002], ["Y", 0.052, 0.1064, 0.9086], ["O", 0.0427, 0.3275, 0.796], ["O", 0.07, 0.1951, 0.6872], ["O", 0.5898, 0.8275, 0.7599], ["O", 0.3533, 0.6979, 0.6442], ["Y", 0.6105, 0.8239, 0.8323], ["Y", 0.4945, 0.2863, 0.8992], ["Ge", 0.3029, 0.0342, 0.6966], ["Ge", 0.895, 0.654, 0.8271], ["Ge", 0.5363, 0.1283, 0.8249], ["O", 0.4483, 0.0832, 0.4638], ["O", 0.4577, 0.6287, 0.9102], ["O", 0.2134, 0.4156, 0.7361], ["Ge", 0.5841, 0.5786, 0.88], ["O", 0.7533, 0.7135, 0.4644], ["O", 0.8581, 0.5174, 0.8525], ["O", 0.3841, 0.9001, 0.4322], ["O", 0.1697, 0.8329, 0.5904], ["O", 0.2665, 0.8615, 0.7717], ["Ge", 0.5639, 0.4579, 0.555], ["O", 0.8026, 0.781, 0.8072], ["O", 0.2726, 0.484, 0.9538], ["O", 0.213, 0.6731, 0.8896], ["O", 0.5037, 0.1397, 0.6082], ["O", 0.3516, 0.6041, 0.7663], ["O", 0.1943, 0.4945, 0.8201], ["Ge", 0.3179, 0.7895, 0.6021], ["Ge", 0.8437, 0.3435, 0.7098], ["Ge", 0.5789, 0.4177, 0.7051], ["O", 0.8715, 0.877, 0.4277], ["O", 0.3597, 0.4334, 0.8751], ["O", 0.0409, 0.6929, 0.8039], ["Y", 0.3981, 0.4346, 0.7997], ["O", 0.6408, 0.4321, 0.8898], ["Y", 0.258, 0.0251, 0.4812], ["O", 0.5982, 0.04, 0.5381], ["O", 0.381, 0.6836, 0.5656], ["O", 0.8016, 0.4695, 0.9599], ["O", 0.7685, 0.9697, 0.6468], ["Y", 0.735, 0.6947, 0.737], ["O", 0.8539, 0.8251, 0.7079], ["O", 0.1278, 0.631, 0.9901], ["O", 0.9295, 0.7695, 0.6249], ["O", 0.8774, 0.0055, 0.8795], ["O", 0.5293, 0.2824, 0.681], ["O", 0.6438, 0.6434, 0.9834], ["O", 0.8439, 0.5681, 0.7752], ["Y", 0.543, 0.6346, 0.6228], ["O", 0.933, 0.7325, 0.9623], ["Y", 0.5947, 0.1861, 0.4931], ["O", 0.7442, 0.2858, 0.4577], ["Y", 0.3047, 0.5824, 0.7021], ["O", 0.6737, 0.0442, 0.8298], ["Ge", 0.1582, 0.342, 0.8366], ["O", 0.0758, 0.9089, 0.9248], ["O", 0.421, 0.8234, 0.8491], ["O", 0.6873, 0.2, 0.9043], ["Y", 0.2757, 0.7172, 0.8175], ["Y", 0.7213, 0.4125, 0.8091], ["O", 0.1172, 0.1236, 0.98], ["O", 0.9533, 0.9342, 0.5579], ["O", 0.0335, 0.9885, 0.4656], ["O", 0.5566, 0.5705, 0.8265], ["Ge", 0.557, 0.9753, 0.7421], ["Ge", 0.3604, 0.6076, 0.5185], ["O", 0.6342, 0.1091, 0.4269], ["Y", 0.0562, 0.5239, 0.7663], ["O", 0.4664, 0.0008, 0.6973], ["Ge", 0.8067, 0.8174, 0.6558], ["O", 0.6545, 0.3554, 0.5286], ["O", 0.4189, 0.692, 0.4771], ["O", 0.2123, 0.7941, 0.4661], ["O", 0.3332, 0.054, 0.5423], ["O", 0.6344, 0.9315, 0.8956], ["Y", 0.4311, 0.9135, 0.9117], ["O", 0.5652, 0.4219, 0.7573], ["Y", 0.8392, 0.3681, 0.9066], ["Y", 0.389, 0.2922, 0.6317], ["O", 0.921, 0.4663, 0.4526]]}, "definitions": "The barrier for holes is the channel's valence edge less the insulator's, and that for electrons is the insulator's conduction edge less the channel's. By our own rule, the glass's valence edge passes over one filled level for every 20 anions, which in oxides usually puts it 0.2 to 0.7 eV under the highest, and with nitrogen can put it further. Its conduction edge passes over up to as many empty levels that are spread over fewer than ten atoms.", "notes_on_the_results": {"why_null": "Most of this design's stacks have no gap, so charge can cross their interfaces and pin the line-up. The mean barriers are left null, as are those of each stack with no gap."}, "run_times": ["r²SCAN and HSE06 on the channel's crystal in our DFT code (8 atoms): 26 s on 16 vCPUs (Intel Xeon).", "melt, quench and vibrations of the glass with PET-MAD, 6 runs (110 atoms): 1,279 to 2,156 s each on 4 vCPUs (AMD EPYC, Intel Xeon).", "r²SCAN relaxation of the glass in our DFT code, 6 runs (110 atoms): 194 to 451 s each on 16 vCPUs (AMD EPYC, Intel Xeon).", "levels of the glass in our DFT code, once with HSE06 and twice with dielectric-dependent PBE0, 6 runs (110 atoms): 304 to 824 s each on 16 vCPUs (AMD EPYC, Intel Xeon).", "melt and quench of the insulator on the channel with PET-MAD, 10 runs (225 atoms): 1,049 to 1,300 s each on 16 vCPUs (AMD EPYC).", "r²SCAN relaxation of the stack in our DFT code, 10 runs (225 atoms): 110 to 532 s each on 16 vCPUs (AMD EPYC, Intel Xeon)."]}